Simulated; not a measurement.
{"formula": "K2ZrF6", "space_group": "Cmcm", "property": "refractive index and optical absorption", "method": {"name": "r²SCAN by independent particles, moved to HSE06's gap, without excitons, local fields, phonons or spin–orbit coupling", "program": "dft", "known_error": "In our tests on 54 crystals with direct gaps over 1.2 eV, it missed the refractive index measured below the gap by 3% on average, while Abbe numbers were about a quarter too high, and absorption near the edge was often only half the measured."}, "notes": ["The onsets rest on HSE06's gap, which is too narrow in such halides, and leave out excitons, which lower a real edge and so take back part of that error. In our tests on five, that gap lay from 1.5 eV under the measured edge of absorption to 0.3 above it.", "Coordinates of k are in the reciprocal axes of the conventional cell.", "The remaining notes are on the crystal's structure and ground state.", "A measured crystal that otherwise matches it is reported with a distortion to a lower symmetry, which the calculated one lacks.", "The gap of a halide in r²SCAN is typically 25 to 35% too narrow, by our tests."], "caution": "Some of these results are doubtful; see the notes after them.", "structure": {"cell": {"a": 6.569, "b": 11.459, "c": 6.872}, "sites": [["K", "8f", 0, 0.1553, -0.0001], ["Zr", "4c", 0, 0.5521, 0.25], ["F", "8f", 0, 0.3996, 0.0476], ["F", "8g", 0.1905, 0.6995, 0.25], ["F", "8g", 0.2071, 0.9917, 0.25]], "relaxed_in": "r²SCAN", "starting_structure": "a calculated one from the Materials Project"}, "values": {"refractive_index_at_long_wavelengths": 1.5, "electronic_permittivity": 2.25, "refractive_index_at_589_nm": 1.51, "refractive_index_at_589_nm_by_polarisation": {"along a": 1.52, "along b": 1.5, "along c": 1.5}, "birefringence_at_long_wavelengths": 0.021, "birefringence_at_589_nm": 0.022, "abbe_number": 90, "onset_of_direct_absorption_at_1_per_μm_eV": 8.32, "onset_above_band_gap_eV": 0.08, "onset_of_direct_absorption_at_10_per_μm_eV": 8.89, "direct_absorption_at_589_nm_per_μm": 0, "efficiency_of_an_ideal_solar_cell_0.5_μm_thick_by_direct_absorption_percent": 0.0}, "measured": ["Measured on K2ZrF6 (monoclinic, C2/c): refractive index 1.466 (at 589 nm).", "Measured on K2ZrF6 (monoclinic, C2/c): refractive index 1.465.", "Measured on K2ZrF6 (monoclinic, C2/c): refractive index 1.455 (at 589 nm).", "Measured on K2ZrF6 (monoclinic, C2/c): refractive index 1.465 (at 589 nm, single value listed for a biaxial crystal)."], "ground_state": {"method": "r²SCAN", "program": "dft", "energy_above_hull_meV_per_atom": 0, "magnetic_order": "none"}, "notes_on_the_results": {"notes": ["Every transition is moved up by 1.59 eV, which makes the least direct gap 8.26 eV, as in HSE06. The band gap in HSE06 is 8.23 eV, and without phonons nothing is absorbed between the two.", "The transition across r²SCAN's least direct gap, at a point near k = (0, 0.84, 0), is forbidden or nearly so: its Kane energy 2|p|²/m is under 0.01 eV. The first transition at that point whose mean Kane energy is 1 eV or more lies 2.72 eV higher.", "Some polarisation reaches 1 per μm at 8.27 eV, but from 8.48 to 8.67 eV none does, and only at 8.76 eV do they all. By axis, it is first reached at 8.67 eV along a, 8.76 eV along b and 8.27 eV along c. In between, the strongest absorption falls back to 0.14 per μm, at 8.64 eV.", "Up to 15 eV, the mean ε₂, smoothed, has peaks of 1.3 at 9.8 eV and 4.3 at 11.8 eV.", "A weaker band lies below the main absorption, and the onset at 1 per μm may be either's."]}, "run_times": {"this_property": ["HSE06 single point with band energies (18 atoms, 3×3×3 k-mesh, bands at 7 k-points): 21 s on 16 vCPUs (AMD EPYC).", "r²SCAN single point with independent-particle optics, 2 runs (18 atoms, 72 k-points): 19 s (1 k-point for the optics, 52 empty bands) and 7.1 min (73 empty bands) on 4 vCPUs (AMD EPYC).", "Together these used 35 vCPU-minutes."]}}